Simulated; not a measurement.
{"formula": "Ir2ZrAl", "space_group": "I4/mmm", "property": "Bader charges", "method": {"name": "r²SCAN, with Bader's analysis of the density", "program": "our DFT code", "known_error": "In our tests on over 100 crystals, our DFT code's and VASP's mean charges of an element differed by 0.01 e in the median, and by about 0.3 e at most, in perchlorates, where our DFT code's match a calculation with all the electrons."}, "notes": ["A Bader charge is not an oxidation state: in a salt it's usually smaller, and in an alloy it also counts how the atoms share the space.", "Our own script averages the atoms' charges, and gives any maximum of the density on a bond between two like atoms of a non-metal or metalloid to those atoms.", "Electrons between the atoms, as in an electride, count as an atom's unless the density has a maximum there.", "The values leave out spin–orbit coupling."], "structure": {"cell": {"a": 4.243, "c": 7.014}, "sites": [["Ir", "4d", 0, 0.5, 0.25], ["Zr", "2a", 0, 0, 0], ["Al", "2b", 0, 0, 0.5]], "relaxed_in": "r²SCAN", "starting_structure": "a calculated one from the Alexandria database"}, "values": {"mean_charges_e": {"Ir": -1.84, "Zr": 1.8, "Al": 1.89}, "mean_basin_volumes_Å3": {"Ir": 22.7, "Zr": 11.4, "Al": 6.3}}, "ground_state": {"method": "r²SCAN", "program": "our DFT code", "energy_above_hull_meV_per_atom": 10, "magnetic_order": "none"}, "run_times": {"this_property": ["Our DFT code, r²SCAN single point with Bader charges (4 atoms, 3,456 k-points): 18 s on 4 vCPUs (AMD EPYC)."]}}